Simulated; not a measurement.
{"formula": "Rb4AgAuP2", "space_group": "C2/m", "property": "orbital make-up of the electronic states", "method": {"name": "r²SCAN+rVV10, with Löwdin's projections of the states", "program": "our DFT code", "known_error": "In our tests on 61 crystals, our DFT code and VASP agreed within 0.05 eV on a centre and 1 point on a share nine times in ten, but another choice of orbitals often changes a share by 10 to 60% of itself, and typically moves a centre by 0.1 eV, or by 0.3 for an early metal's d and 0.7 for a metal's p."}, "notes": ["Our DFT code projects the states on free atoms' orbitals, made orthogonal by Löwdin's method, and our own script averages over energy, so counts and shares are approximate.", "A shell's centre is the mean energy of the middle 80% of its filled states, over all its element's atoms, and its marks are the means around their 10% and 90% points. Its count includes its share of the bonds, so a formally empty shell has one too.", "Energies are from the valence-band top, and states are counted down to −12 eV, or −17 for Rb 4p and P 3p. A shell may have gaps between its marks, so its centre is a mean and needn't be a level. Weight in a distant band can pull a mark far out, and the centre too.", "The shares of the highest filled and the lowest empty state are means over any states that are degenerate with them. Those within 0.3 eV can differ, since a flatter band nearby can outweigh that state.", "These states are calculated without spin–orbit coupling, which would split Au 5d and Rb 4p.", "The remaining notes are on the crystal's structure and ground state.", "The gap in r²SCAN+rVV10 is typically 20 to 30% too narrow, by our tests."], "caution": "Some of these results are doubtful; see the notes after them.", "values": {"filled_shells": {"Rb 4p": {"electrons_per_atom": 6.0, "centre_eV": -12.22, "lower_mark_eV": -12.6, "upper_mark_eV": -11.9}, "Ag 4d": {"electrons_per_atom": 9.8, "centre_eV": -4.28, "lower_mark_eV": -5.0, "upper_mark_eV": -3.3}, "Au 5d": {"electrons_per_atom": 9.7, "centre_eV": -3.92, "lower_mark_eV": -4.9, "upper_mark_eV": -2.9}, "P 3p": {"electrons_per_atom": 4.5, "centre_eV": -1.46, "lower_mark_eV": -4.4, "upper_mark_eV": -0.3}}, "shares_within_0.3_eV_of_the_valence_band_top_percent": {"P 3p": 75, "Au 5d": 8, "Ag 4d": 3, "the rest": 13}, "shares_within_0.3_eV_of_the_conduction_band_bottom_percent": {"P 3p": 7, "the rest": 92}, "shares_of_the_highest_filled_state_percent": {"P 3p": 76, "Au 5d": 8, "Ag 4d": 4, "the rest": 12}, "shares_of_the_lowest_empty_state_percent": {"P 3p": 2, "the rest": 98}}, "structure": {"cell": {"a": 7.737, "b": 10.207, "c": 6.114, "beta": 90.44}, "sites": [["Rb", "8j", 0.1426, 0.3294, 0.7475], ["Ag", "2a", 0, 0, 0], ["Au", "2c", 0, 0, 0.5], ["P", "4i", 0.2433, 0, 0.7479]], "relaxed_in": "r²SCAN+rVV10", "starting_structure": "a calculated one from the Open Quantum Materials Database"}, "ground_state": {"method": "r²SCAN+rVV10", "program": "our DFT code", "energy_above_hull_meV_per_atom": 0, "magnetic_order": "none"}, "notes_on_the_results": {"notes": ["The highest energy at which Rb 4p holds most of the states is −11.77 eV, and the next band begins 1.50 eV above that.", "The rest of the states lies in shells that aren't named, such as most elements' outer s, or in no orbital, as between the atoms. At the conduction-band bottom it is so large that the named shells are a poor description. Most metals' empty p shells aren't projected on, so their neighbours' counts and shares take in part of that weight."]}, "run_times": {"this_property": ["Our DFT code, r²SCAN+rVV10 single point with density of states (8 atoms, 4×4×4 k-mesh, 9×9×9 k-mesh for the density of states): 12 s on 16 vCPUs (AMD EPYC)."]}}